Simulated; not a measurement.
{"formula": "Ba2N2F", "space_group": "C2/c", "property": "lattice thermal conductivity", "of": {"temperature_K": 300}, "method": {"name": "the phonons' Boltzmann equation with three-phonon, four-phonon and isotope scattering but none by electrons, and wave-like tunnelling between branches, on forces from r²SCAN", "program": "The DFT code, and phono3py 4.13, with our own scripts for the force constants, the four-phonon rates and the isotopes' scattering", "known_error": "In our test on six metals, against the lattice's part in published calculations that have the electrons' scattering, three came within 15% and three were about 2 to 4 times too high, and four carbides and nitrides that we checked for their high values were 4 to 9 times too high. Our first tests had four-phonon rates from the quartic constants alone. With this record's method, on r²SCAN's or r²SCAN+rVV10's forces from the DFT code, 68 crystals' conductivities near 300 K lay a median of 12% above their measured values, and missed them by a factor of 1.3 on average. Most of those have no molecular ion. With these four-phonon rates, θ-TaN's comes out at half its measured value."}, "notes": ["The crystal is taken as perfectly ordered, and any mixing of its elements on one kind of site, as in a solid solution, would usually lower the conductivity, and greatly if their masses differ widely.", "The conductivity is a mean over directions, for the perfect lattice as it is at 0 K, whether or not that survives to this temperature.", "The force constants were fitted to the forces in 142 randomly displaced supercells, without the long-range forces of Born charges, which need a gap.", "In r²SCAN the crystal has no gap, or one of under 0.1 eV. Heat that electrons carry, which is most of a good metal's, is left out, and so is their scattering of phonons. In our test, InAs, InSb and black phosphorus, whose calculated gaps are under 0.1 eV, came within 13% of their measured conductivities. Cu, TiC and θ-TaN came within 15% of the lattice's part in published calculations that have that scattering, but W was 4 times as high. Al was about 2 to 3.5 times as high as published even without it. TiN, HfN, TaC and NbC, which were checked for their high values, were 4 to 9 times as high as published lattice parts.", "The strongest bonds set the cubic forces' share, which says little of a loosely held atom.", "The carriers' medians are weighted by the heat that each mode carries, and that of the free path needn't be the product of the other two. These medians follow whichever modes still carry the heat, so more scattering can raise them.", "The carriers' speed along a direction is only its part that way, and the figures that name no direction are of the mean.", "Branches are counted from the lowest at each wavevector.", "The phonons' mesh has 910 wavevectors, and a listed mode's share of the heat is that of all its equivalent wavevectors together. The modes nearest Γ also stand for the longer waves that the mesh misses, so their shares, and those of the lowest frequencies, depend on the mesh. The four-phonon rates are sampled at random, so the lifetime and share of a mode that is scattered mostly that way can be far off.", "Tunnelling between branches is in the conductivity, and is left out of the shares of the heat and of the medians.", "The heat capacity and the diffusivity too are the vibrations' alone.", "The supercells' electrons are smeared by 0.2 eV, which weakens any anomaly that comes from the Fermi surface.", "Wavevectors q are in the reciprocal axes of the conventional cell."], "structure": {"cell": {"a": 13.893, "b": 4.199, "c": 7.015, "beta": 104.2}, "sites": [["Ba", "8f", 0.1284, 0.2062, 0.1427], ["N", "8f", 0.2222, 0.3559, 0.5251], ["F", "4e", 0, 0.7467, 0.25]], "relaxed_in": "r²SCAN", "starting_structure": "a calculated one from the Alexandria database"}, "values": {"conductivity_W_per_m_K": 1.8, "conductivity_by_axis_W_per_m_K": {"a": 1.0, "b": 2.1, "c": 2.4}, "principal_conductivities_W_per_m_K": [0.99, 2.1, 2.4], "isotopically_pure_conductivity_W_per_m_K": 1.8, "conductivity_in_100_nm_grains_W_per_m_K": 1.5, "conductivity_by_axis_within_one_100_nm_grain_W_per_m_K": {"a": 0.82, "b": 1.8, "c": 2.0}, "frequency_below_which_heat_is_carried_in_100_nm_grains_cm-1": {"50%": 55, "90%": 153}, "percent_of_heat_by_the_lowest_three_branches_in_100_nm_grains": 65, "lattice_thermal_diffusivity_mm2_per_s": 1.0, "isochoric_heat_capacity_MJ_per_m3_K": 1.78, "heat_carriers": {"median_free_path_nm": 11, "median_speed_km_per_s": 1.8, "median_lifetime_ps": 5.8, "percent_of_heat_capacity_that_carries_half_the_heat": 2.5}, "heat_carriers_along_the_best_direction": {"median_speed_km_per_s": 1.5, "median_lifetime_ps": 6.1, "percent_of_heat_capacity_that_carries_half_the_heat": 1.3}, "heat_carriers_along_the_worst_direction": {"median_speed_km_per_s": 1.1, "median_lifetime_ps": 8.1, "percent_of_heat_capacity_that_carries_half_the_heat": 0.61}, "frequency_below_which_heat_is_carried_cm-1": {"50%": 50, "90%": 126}, "percent_of_heat_by_frequency_cm-1": {"0 to 50": 50, "50 to 100": 34, "100 to 150": 8, "150 to 200": 0, "200 to 250": 0, "250 to 300": 0, "300 to 350": 2, "350 to 400": 4, "over 400": 2}, "percent_of_heat_by_branch": {"1": 24, "2": 24, "3": 22, "4": 3, "5": 2, "6": 3, "7 to 30": 22}, "modes_that_carry_the_most_heat": [{"branch": 2, "at": "q = (0, 1/13, 0)", "equivalent_wavevectors": 2, "frequency_cm-1": 12, "speed_km_per_s": 2.0, "lifetime_ps": 120, "percent_of_heat": 2.4}, {"branch": 3, "at": "q = (1/5, 0, 0)", "equivalent_wavevectors": 2, "frequency_cm-1": 17, "speed_km_per_s": 3.5, "lifetime_ps": 52, "percent_of_heat": 2.3}, {"branch": 3, "at": "q = (1/5, 0, −1/7)", "equivalent_wavevectors": 2, "frequency_cm-1": 27, "speed_km_per_s": 3.6, "lifetime_ps": 27, "percent_of_heat": 1.8}, {"branch": 1, "at": "q = (1/5, 1/13, −1/7)", "equivalent_wavevectors": 4, "frequency_cm-1": 17, "speed_km_per_s": 1.8, "lifetime_ps": 61, "percent_of_heat": 1.7}, {"branch": 1, "at": "q = (0, 0, 1/7)", "equivalent_wavevectors": 2, "frequency_cm-1": 14, "speed_km_per_s": 2.0, "lifetime_ps": 51, "percent_of_heat": 1.1}, {"branch": 2, "at": "q = (0, 0, 1/7)", "equivalent_wavevectors": 2, "frequency_cm-1": 14, "speed_km_per_s": 2.1, "lifetime_ps": 44, "percent_of_heat": 1.1}, {"branch": 3, "at": "q = (0, 1/13, 1/7)", "equivalent_wavevectors": 4, "frequency_cm-1": 35, "speed_km_per_s": 3.7, "lifetime_ps": 8.7, "percent_of_heat": 1.0}, {"branch": 3, "at": "q = (0, 1/13, 0)", "equivalent_wavevectors": 2, "frequency_cm-1": 21, "speed_km_per_s": 3.4, "lifetime_ps": 17, "percent_of_heat": 1.0}], "heat_capacity_weighted_anharmonic_linewidth_percent_of_frequency": 2.7, "cubic_forces_at_classical_thermal_displacements_percent_of_harmonic": 20, "four_phonon_percent_of_heat_carrying_phonons_scattering": 19, "tunnelling_percent_of_conductivity": 5}, "ground_state": {"method": "r²SCAN", "program": "dft", "energy_above_hull_meV_per_atom": 15, "magnetic_order": "none", "kind_of_order_is_decided_in_this_method": false}, "notes_on_the_results": {"notes": ["The isotopes' scattering is by Tamura's formula, with each atom's density of modes from our own sum over 33,333 wavevectors, in place of phono3py's widths.", "The four-phonon rates are our own sum of the golden rule. Beside the quartic constants, their amplitude has the cubic ones in second order, which cancel much of the quartic term where stiff bonds swing.", "Resonances, which the three-phonon rates already count, are subtracted from the four-phonon ones, and a rate that then falls below zero is set to zero.", "The direction of the lowest principal value lies 4° from the normal to b and c.", "The conductivity would be 24% higher without four-phonon scattering, and 1% lower in the relaxation-time approximation.", "Our own correction for the longest sound waves, which phono3py's mesh samples poorly, gives 8% of the conductivity.", "The grains' walls are taken to scatter every phonon. The conductivity in grains includes 0.10 W/(m K) of tunnelling, which was calculated again with the walls' scattering added to the modes' widths. The values by axis within one grain include tunnelling.", "Tunnelling isn't calculated again for the mean values without four-phonon scattering and with one isotope of each element, but is held at 0.10 W/(m K).", "By the fitted force constants, the lowest optical mode at Γ is 65 cm⁻¹, with 98% of its kinetic energy on Ba; and the lowest mode of the waves that double the cell, at the zone-boundary point q = (1, 0, 0), is 32 cm⁻¹, moving the atoms mostly along b, with 91% of its kinetic energy on Ba. Under 40 cm⁻¹ the fit can be off by tens of cm⁻¹, and can hide a weak instability. A mode can be low because its atoms are heavy, so these shares needn't show which atom is held most loosely.", "A separate calculation of its harmonic spectrum, by frozen waves, found no imaginary mode at its own wavevectors."]}, "run_times": {"this_property": ["Drawing of randomly displaced supercells: 1 s on 4 vCPUs (AMD EPYC).", "r²SCAN single point, 146 runs: from 11 s (30 atoms, 3×3×3 k-mesh) to 59 s (50 atoms, 36 k-points) on 16 vCPUs, summing to 52 min.", "phono3py and our own script, phonon Boltzmann transport with three-phonon scattering and randomly sampled four-phonon processes, after a fit of force constants to given forces (10 atoms, 910 three-phonon q-points): 14 min on 16 vCPUs (AMD EPYC).", "Together these used 18 vCPU-hours."]}}